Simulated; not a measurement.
{"formula": "K2BaCeF8", "space_group": "I-4m2", "property": "refractive index and optical absorption", "method": {"name": "r²SCAN by independent particles, moved to HSE06's gap, without excitons, local fields, phonons or spin–orbit coupling", "program": "dft", "known_error": "In our tests on 54 crystals with direct gaps over 1.2 eV, it missed the refractive index measured below the gap by 3% on average, while Abbe numbers were about a quarter too high, and absorption near the edge was often only half the measured."}, "notes": ["r²SCAN misplaces the f levels of Ce, so the transitions from or to them are unreliable.", "The onsets share the error of HSE06's gap. In our three tests on gaps that end in an empty f level, HSE06 without spin–orbit coupling lay 0 to 1.1 eV above the measured optical gap.", "The remaining notes are on the crystal's structure and ground state.", "The gap of a halide in r²SCAN is typically 25 to 35% too narrow, by our tests."], "caution": "Some of these results are doubtful; see the notes after them.", "values": {"refractive_index_at_long_wavelengths": 1.53, "electronic_permittivity": 2.33, "refractive_index_at_589_nm": 1.55, "refractive_index_at_589_nm_by_polarisation": {"across c": 1.54, "along c": 1.55}, "birefringence_at_long_wavelengths": 0.007, "birefringence_at_589_nm": 0.008, "abbe_number": 37, "onset_of_direct_absorption_at_1_per_μm_eV": 4.84, "onset_above_band_gap_eV": 0.05, "onset_of_direct_absorption_at_10_per_μm_eV": 5.01, "direct_absorption_at_589_nm_per_μm": 0, "efficiency_of_an_ideal_solar_cell_0.5_μm_thick_by_direct_absorption_percent": 0.0}, "structure": {"cell": {"a": 5.986, "c": 11.716}, "sites": [["K", "2a", 0, 0, 0], ["K", "2c", 0, 0.5, 0.25], ["Ba", "2b", 0, 0, 0.5], ["Ce", "2d", 0, 0.5, 0.75], ["F", "16j", 0.2181, 0.2777, 0.6368]], "relaxed_in": "r²SCAN", "starting_structure": "a calculated one from the Alexandria database"}, "ground_state": {"method": "r²SCAN", "program": "dft", "energy_above_hull_meV_per_atom": 3, "magnetic_order": "none"}, "notes_on_the_results": {"notes": ["Every transition is moved up by 1.71 eV, which makes the least direct gap 4.81 eV, as in HSE06. The band gap in HSE06 is 4.79 eV, and without phonons nothing is absorbed between the two.", "The transition across r²SCAN's least direct gap, at Γ, is forbidden or nearly so: its Kane energy 2|p|²/m is under 0.01 eV. No transition at that point up to 3.0 eV higher has a mean Kane energy of 1 eV.", "Up to 12 eV, the mean ε₂, smoothed by 0.1 eV, has peaks of 2.1 at 5.3 eV, 1.2 at 6.5 eV, 1.5 at 7.3 eV and 2.2 at 11.6 eV.", "Spin–orbit coupling, which is left out, narrows the least direct gap by 0.15 eV, and may move the onsets by as much."]}, "run_times": {"this_property": ["HSE06 single point with band energies (12 atoms, 32 k-points, bands at 5 k-points): 54 s on 16 vCPUs (AMD EPYC).", "r²SCAN single point with independent-particle optics (12 atoms, 75 k-points, 108 bands, k·p interpolation between the k-points): 37 s on 4 vCPUs (AMD EPYC).", "r²SCAN single point with independent-particle optics (12 atoms, 75 k-points, 1 k-point for the optics, 38 empty bands): 20 s on 4 vCPUs (AMD EPYC).", "Together these used 18 vCPU-minutes."]}}